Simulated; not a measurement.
{"formula": "LaRh3Ga2", "space_group": "P6/mmm", "property": "shifts of the vibrations at Γ with pressure", "method": {"name": "harmonic modes at Γ, from force constants by perturbation theory in r²SCAN, in cells with 2% less and more volume, with the shape and atoms relaxed", "program": "The DFT code, with our own scripts for the modes and their slopes", "known_error": "In our only test on a metal, Sb, the slope was nearly twice the measured one, while in 14 insulators without moments, half of 62 measured slopes, all under 10 cm⁻¹ per GPa, were met within 0.4."}, "notes": ["A Grüneisen parameter is −d ln ν/d ln V, and a slope is that times the frequency over the bulk modulus, both at zero pressure and 0 K.", "Under 50 cm⁻¹ neither a Grüneisen parameter nor a slope counts as a value, since a small error in the forces can change them much.", "In our tests, two codes' Grüneisen parameters differed by up to 0.15 for lines above 170 cm⁻¹, and mostly by up to 0.4 for those from 90 to 150, and none under 90 was compared. For a line near 90 cm⁻¹ that pressure softens fast, they were −5.9 and −4.4.", "In our tests on 20 non-magnetic metals in r²SCAN, 1.5 times the k-points along each axis changed the highest line's Grüneisen parameter by 3% or less in 18, and by 10 and 14% in the other two.", "The k-points can move a metal's low modes far: in our tests a denser mesh raised one by half in one metal, and made a large imaginary one real in another."], "caution": "Some of these results are doubtful; see the notes after them.", "structure": {"cell": {"a": 5.654, "c": 3.79}, "sites": [["La", "1a", 0, 0, 0], ["Rh", "3g", 0.5, 0, 0.5], ["Ga", "2c", "1/3", "2/3", 0]], "relaxed_in": "r²SCAN", "starting_structure": "a calculated one from the Materials Project"}, "values": {"highest_mode_slope_cm-1_per_GPa": 4.0, "highest_mode_gruneisen_parameter": 2.15, "least_gruneisen_parameter_of_modes_from_50_cm-1": -2.0, "modes": [{"frequency_cm-1": 22, "symmetry": "A2u", "allowed_in": "infrared", "gruneisen_parameter": null, "slope_cm-1_per_GPa": null, "kinetic_energy_and_motion": "La 76%, Rh 15%"}, {"frequency_cm-1": 61, "symmetry": "B1u", "allowed_in": "neither Raman nor infrared", "gruneisen_parameter": -2.0, "slope_cm-1_per_GPa": -0.8, "kinetic_energy_and_motion": "Rh 100%"}, {"frequency_cm-1": 87, "symmetry": "E1u", "allowed_in": "infrared", "gruneisen_parameter": 3.8, "slope_cm-1_per_GPa": 2.2, "kinetic_energy_and_motion": "La 51%, Rh 46%"}, {"frequency_cm-1": 130, "symmetry": "E1u", "allowed_in": "infrared", "gruneisen_parameter": 1.7, "slope_cm-1_per_GPa": 1.4, "kinetic_energy_and_motion": "Rh 44%, Ga 32%, La 24%"}, {"frequency_cm-1": 153, "symmetry": "E2u", "allowed_in": "neither Raman nor infrared", "gruneisen_parameter": 2.2, "slope_cm-1_per_GPa": 2.2, "kinetic_energy_and_motion": "Rh 100%"}, {"frequency_cm-1": 179, "symmetry": "E2g", "allowed_in": "Raman", "gruneisen_parameter": 1.57, "slope_cm-1_per_GPa": 1.9, "kinetic_energy_and_motion": "Ga 100%"}, {"frequency_cm-1": 220, "symmetry": "E1u", "allowed_in": "infrared", "gruneisen_parameter": 2.11, "slope_cm-1_per_GPa": 3.1, "kinetic_energy_and_motion": "Rh 57%, Ga 41%"}, {"frequency_cm-1": 237, "symmetry": "B2u", "allowed_in": "neither Raman nor infrared", "gruneisen_parameter": 2.48, "slope_cm-1_per_GPa": 3.9, "kinetic_energy_and_motion": "Rh 100%"}, {"frequency_cm-1": 252, "symmetry": "B1g", "allowed_in": "neither Raman nor infrared", "gruneisen_parameter": 1.86, "slope_cm-1_per_GPa": 3.1, "kinetic_energy_and_motion": "Ga 100%"}, {"frequency_cm-1": 281, "symmetry": "A2u", "allowed_in": "infrared", "gruneisen_parameter": 2.15, "slope_cm-1_per_GPa": 4.0, "kinetic_energy_and_motion": "Ga 68%, Rh 32%"}], "bulk_modulus_GPa": 151, "percent_change_of_axes_for_1_percent_of_volume": {"a": 0.39, "c": 0.22}}, "ground_state": {"method": "r²SCAN", "program": "dft", "energy_above_hull_meV_per_atom": 0, "magnetic_order": "none"}, "notes_on_the_results": {"notes": ["If it's really a metal, free electrons largely hide the infrared lines.", "Its harmonic spectrum, by frozen waves, has a mode of 25i cm⁻¹ at L, so the crystal may distort at 0 K, and all of this is for the undistorted structure."]}, "run_times": {"this_property": ["r²SCAN relaxation in a fixed cell, 5 runs (6 atoms, 1,053 k-points, 1 step): 6 to 7 s each on 16 vCPUs (AMD EPYC), summing to 33 s.", "r²SCAN DFPT Γ-point phonons with their ground state, 3 runs (6 atoms, 1,053 k-points): 5.4 to 7.2 min each on 16 vCPUs (AMD EPYC), summing to 19 min.", "Together these used 5.1 vCPU-hours."]}}